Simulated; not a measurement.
{"formula": "Ba2ScO3F", "space_group": "P4/nmm", "property": "band gap under pressure", "method": {"name": "r²SCAN, from cells of slightly less and more volume with the shape and atoms relaxed, at 0 K", "program": "dft", "known_error": "In our tests of r²SCAN on nine mostly stiff crystals without moments, the gap's dE/d ln V was on average 1.0 eV from the measured one and its dE/dP 7 meV per GPa, though a soft crystal's error per GPa can be many times that."}, "notes": ["The remaining notes are on the crystal's structure and ground state.", "The gap in r²SCAN is typically 20 to 30% too narrow, by our tests."], "caution": "Some of these results are doubtful; see the notes after them.", "structure": {"origin_choice": 2, "cell": {"a": 4.137, "c": 13.693}, "sites": [["Ba", "2c", 0.25, 0.25, 0.1037], ["Ba", "2c", 0.25, 0.25, 0.3792], ["Sc", "2c", 0.25, 0.25, 0.7648], ["O", "2c", 0.25, 0.25, 0.9106], ["O", "4f", 0.75, 0.25, 0.2568], ["F", "2c", 0.25, 0.25, 0.5791]], "relaxed_in": "r²SCAN", "starting_structure": "a calculated one from the Open Quantum Materials Database"}, "values": {"gap_slope_with_pressure_meV_per_GPa": 3.7, "gap_slope_with_log_volume_eV": -0.34, "least_direct_gap_slope_with_log_volume_eV": 0.34, "hydrostatic_bulk_modulus_GPa": 91.3}, "ground_state": {"method": "r²SCAN", "program": "dft", "energy_above_hull_meV_per_atom": 0, "band_gap_eV": 3.96, "magnetic_order": "none"}, "notes_on_the_results": {"notes": ["With 2% less and more volume (steps of 0.02 in ln V), and the shape and atoms relaxed, the pressure changes by +1.92 and −1.74 GPa, which is a bulk modulus of 91.3 GPa. Each 1% of volume changes a by 0.28% and c by 0.43%.", "The r²SCAN gap changes by +8 meV when squeezed and by −6 meV when stretched, so dE/d ln V is −0.34 eV and dE/dP is 3.7 meV per GPa.", "The least direct gap changes by −7 meV when squeezed and by +7 meV when stretched, so its dE/d ln V is 0.34 eV and its dE/dP is −3.7 meV per GPa.", "A slope of under 1 eV in the volume is within the method's error, so even its sign is unsure."]}, "run_times": {"this_property": ["r²SCAN relaxation in a fixed cell, 5 runs (14 atoms, 243 k-points): from 6 s (2 steps) to 18 s (6 steps) on 16 vCPUs (AMD EPYC), summing to 55 s.", "r²SCAN single point with band energies, 3 runs (14 atoms, 36 k-points, bands at 31 k-points): 12 s each on 4 vCPUs (AMD EPYC), summing to 36 s.", "Together these used 17 vCPU-minutes."]}}